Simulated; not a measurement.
{"formula": "CaSiO3", "space_group": "P-1", "property": "point defect", "of": {"defect": "F on O's site", "site": ["O", "2i", 0.4537, 0.6899, 0.8648]}, "method": {"name": "HSE06 supercell at one k-point, with the atoms relaxed from where r²SCAN left them after a search in PBEsol, and corrected for its size, with r²SCAN's changes of energy in a larger supercell of 180 atoms", "program": "VASP 6.6.1, with our DFT code for the band gap and the permittivities, and pydefect 0.10.1 for the correction", "known_error": "Twenty donors' levels were 0.13 eV from measured ones on average, but the eight deeper than 0.1 eV were 0.3 off and the worst 1.2; those tests had no larger supercell and no relaxation in the hybrid."}, "notes": ["Only the nearest neighbours are listed, so longer bonds may be left out. An element's sites are numbered in the order in which the structure lists them.", "The remaining notes are on the crystal's structure and ground state.", "A real form can lie above another if it is made at high pressure or temperature. DFT can also misrank two forms, as r²SCAN puts rutile above anatase, and hcp Co above bcc.", "The gap in r²SCAN is typically 20 to 30% too narrow, by our tests."], "caution": "Some of these results are doubtful; see the notes after them.", "structure": {"cell": {"a": 6.654, "b": 6.696, "c": 9.274, "alpha": 69.76, "beta": 83.46, "gamma": 75.98}, "sites": [["Ca", "2i", 0.074, 0.4217, 0.3353], ["Ca", "2i", 0.2378, 0.2553, 0.0006], ["Ca", "2i", 0.4098, 0.768, 0.3525], ["Si", "2i", 0.0432, 0.0218, 0.6986], ["Si", "2i", 0.2704, 0.7737, 0.9844], ["Si", "2i", 0.3929, 0.6609, 0.7063], ["O", "2i", 0.0428, 0.7306, 0.4037], ["O", "2i", 0.1282, 0.6002, 0.0602], ["O", "2i", 0.1367, 0.0044, 0.8627], ["O", "2i", 0.1394, 0.1107, 0.2641], ["O", "2i", 0.2454, 0.9011, 0.6133], ["O", "2i", 0.2677, 0.471, 0.7432], ["O", "2i", 0.3858, 0.8434, 0.0947], ["O", "2i", 0.4124, 0.3836, 0.4058], ["O", "2i", 0.4537, 0.6899, 0.8648]], "relaxed_in": "r²SCAN", "starting_structure": "a measured one from the Crystallography Open Database"}, "values": {"host_band_gap_eV": 6.6, "stable_charges": [1, -1], "transition_levels": [{"charges": "+1/-1", "above_valence_band_eV": 4.45, "below_conduction_band_eV": 2.16}]}, "ground_state": {"method": "r²SCAN", "program": "our DFT code", "energy_above_hull_meV_per_atom": 14, "magnetic_order": "none"}, "notes_on_the_results": {"notes": ["Charges from +1 to −1 were calculated, in a supercell of 90 atoms whose images lie 10.5 Å apart. There, at one mean-value k-point, away from Γ, VASP relaxed 29 defect structures with PBEsol, and then, with r²SCAN, the best at each charge that the defect held. A relaxation stops, often at its first step in the second functional, once it is predicted to gain under 4 meV more in the first or 8 meV in the second, and that gain is counted. One that runs out of steps may have up to 50 meV left. The size correction (after Kumagai and Oba) uses a static permittivity of 7.9 to 9.8 by axis. Each of three sites of O had its own search through the charges. The numbers here are for the site O9, on which the defect costs least in r²SCAN, to within 0.05 eV, at a charge of −1. Of the nine sites that O has, only three were calculated.", "VASP then relaxed the perfect cell and three of the defect's structures in HSE06, on the same lattice. The perfect cell's atoms moved by up to 0.02 Å, which gained 0.03 eV, and the defect's structures were given the same moves beforehand. The valence-band top is the perfect cell's highest level, moved by r²SCAN's step from its k-point to the true top. The gap of 6.60 eV is HSE06's by our DFT code on r²SCAN's structure, plus the 0.01 eV by which relaxing widened it at the cell's k-point.", "With r²SCAN, VASP also relaxed the states that are stable or nearly so in a larger supercell, of 180 atoms whose images lie 13.3 Å apart, and corrected them likewise. That changed their energies by +0.01 eV at +1, −0.01 eV at 0 and −0.08 eV at −1. HSE06 wasn't run in that cell, and its energies at those charges are given the same changes.", "As the Fermi level rises through the gap, the defect's charge goes from +1 to −1. (+1/−1) lies 4.45 eV above the valence-band top and 2.16 eV below the conduction-band bottom. It takes more than one electron at once (negative U), and there the charge 0 lies 1.01 eV higher.", "Counting from the valence-band top, the study from r²SCAN's energies, in HSE06's gap of 6.59 eV on r²SCAN's structure, has (+1/−1) at 4.39 eV.", "At a charge of +1, it has 1 Si at 1.63 Å, where O had 2 Si at 1.65 to 1.68 Å (of which 1 Si is now 2.88 Å away), and lies 0.3 Å off the site, and one Si atom has moved 1.0 Å away from the defect's site. At a charge of −1, it has 2 Si at 2.03 to 2.62 Å and 2 Ca at 2.20 to 2.69 Å, where O had 2 Si at 1.65 to 1.68 Å and 1 Ca at 2.69 Å, and lies 1.6 Å off the site.", "The defect's own relaxation in HSE06 gained 0.01 eV at +1, 0.02 eV at 0 and 0.02 eV at −1.", "The levels on the other sites are only for information, and are from r²SCAN's energies in the first supercell, counted from HSE06's valence-band top. On O2 it costs 1.10 eV less in mid-gap, and has (+1/−1) at 5.28 eV. On O8 it costs 0.74 eV less in mid-gap, and has (+1/0) at 4.82 eV; (0/−1) unsettled at 4.95 eV.", "HSE06 often makes so wide a gap too narrow, by a few tenths of an eV or, in the widest, by over 2 eV, so levels may lie further from one edge or both than is given, and one just inside the true gap may be missed.", "The remaining notes are on the crystal's structure and ground state.", "The crystal lies 14 meV per atom above another structure of this formula, a measured one (COD 9005777) in space group P-1 too but with its atoms arranged differently."]}, "run_times": {"this_property": ["Our DFT code, r²SCAN single point (30 atoms, 32 k-points): 10 s on 16 vCPUs (AMD EPYC).", "Our DFT code, HSE06 single point with band energies (30 atoms, 18 k-points, bands at 6 k-points): 2.8 min on 16 vCPUs (AMD EPYC).", "Our DFT code, r²SCAN single point with band energies (30 atoms, 60 k-points, bands at 4 k-points): 13 s on 16 vCPUs (AMD EPYC).", "Our DFT code, r²SCAN DFPT Γ-point phonons, permittivity and Born charges with their ground state (30 atoms, 32 k-points, further k-points of its own for the field's response): 1.9 min on 16 vCPUs (AMD EPYC).", "pydefect, finite-size charge corrections, 36 runs: 2 to 4 s each on 4 vCPUs, summing to 87 s.", "Its runs, timed or not, include those on the perfect crystal, and the semilocal search for the defect's structures."]}}